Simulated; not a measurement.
{"fragment": "SiH3SiHSiH3", "formula": "Si3H7", "covered_by": "F*, 20 in the cell, or 14.8 a nm²", "face": "Mo₃Si(110)", "about": "Part of a network of reactions for the thermal atomic layer deposition of Mo3Si on itself. The slab was cut from the crystal at rev-vdW-DF2's lattice (a = 4.891 Å), and is 6.7 Å thick, with its lowest 44% of atoms held and Si outermost. In rev-vdW-DF2 it had the lowest surface energy of 15 endings of 5 low-index faces that aren't polar, each in its smallest cell, at chemical potentials midway between those of the film's equilibria with its two neighbouring solids. In rev-vdW-DF2's tests of this slab with Cl, CO and an adatom, a finer k-mesh than the energies' moved an energy of adsorption by up to 0.008 eV (0.5%), a wider cell (where the site was the same) by 0.005 eV (0.3%), and more held layers by 0.05 eV (3.1%), where the percentages are of those energies' mean size.", "method": "Plane-wave PAW DFT in our DFT code. rev-vdW-DF2 made the structures and vibrations, from starts that learned potentials proposed, and r²SCAN+rVV10, optB88-vdW and RPBE are single points on those structures. optB88-vdW is close kin to rev-vdW-DF2, so their agreement shows little. RPBE has no dispersion, so it binds large fragments too weakly, to the slab and to each other. A star marks what is adsorbed. Energies are electronic, with no zero-point energy unless they say so. PET-MAD ran with D3 dispersion. The slab is Mo48Si24, with its lowest 32 atoms held, in a cell of 1.35 nm² by 25 Å, with a dipole correction. Its k-mesh is 2×2 shifted for structures and 3×3 shifted for energies, which are extrapolated from a Gaussian smearing of 0.2 eV. Each energy had a search for lower electronic states. rev-vdW-DF2's also tested for a magnet, and the other methods have spin only where it found one. In a bond or a structure the slab's atoms are marked (s) and the layer's (l), and z is from the slab's highest atom under the layer alone. Atoms count as bonded within 1.22 times the sum of their covalent radii plus 0.1 Å, and hollows of different stacking aren't told apart. Wavenumbers are with the slab held still, so by the reduced mass the stretch of a bond to one of its atoms is too low, by up to about half where that atom is much the lighter. The layer is held still too, so the stretch of a heavy atom's bond to one of its light atoms can be several times too low. The layer's copies are spectators, and whatever the equation names is added to them. Every structure has that same count, which stay whole on the slab but are arranged anew, and its energy is taken against the layer alone, as its own search arranged it, which needn't be the lowest way. What is added can squeeze the spectators into the rest of a small cell, which can cost more than on a wide face at this coverage. Only a metal atom that is added, bare or in a complex, may bond to spectators, and not if one of its ligands is their like. Any other bond to one counts as another species, and so as another step. Whether such a layer would form, or last at a process's temperature, isn't tested here.", "the_layer_alone_in_rev-vdW-DF2": {"copies_by_their_bonds": {"F to 1 Mo and 1 Si": 13, "F to 1 Si": 7}, "it_rebuilds_the_face": "It moves atoms of the slab by up to about 1.2 Å."}, "known_errors": ["Against 9 binding energies of H, O and small molecules on Ru, Rh and Ir, derived from measurements, the mean absolute error was 0.33 eV (29% of the mean size) in rev-vdW-DF2, 0.49 (43%) in r²SCAN+rVV10, 0.33 (29%) in optB88-vdW and 0.29 (25%) in RPBE. In rev-vdW-DF2, all of them were too strong. RPBE's error is mostly that of NH₃ and two alkanes, which it binds too weakly or not at all. In rev-vdW-DF2, 7 differences between them of over 0.2 eV (0.61 on average) were 25% off, and 100% had the right sign. So rev-vdW-DF2 missed our pass mark (0.2 eV and 25%, with differences under 50% off and 85% right in sign). Trends between faces are barely tested. No measured case had a halogen, a precursor or a large ligand, or was on Mo or a compound.", "That check is of clean faces. Among spectators only two values were checked, water's binding among O on Ru and CO's barrier to burning among O on Rh (with 0.44 of a layer, against the measured 0.5), and the mean absolute error was 0.18 eV (20% of the mean size) in rev-vdW-DF2, 0.33 (37%) in r²SCAN+rVV10, 0.18 (21%) in optB88-vdW and 0.27 (30%) in RPBE. These are too few for a pass.", "A lower arrangement may exist. A fragment that is no step's reactant has seldom had such a start.", "Of 161 random states and tops on covered faces, a search twice as long from another seed found one lower by over 0.1 eV for 29 (18%), by 1.12 eV at most, and only a higher one for 25. It found one for 1 of the 2 that had none.", "In 14 random cases with no spin in the narrower cells, VASP's r²SCAN+rVV10 gave the saddles' heights over their two ends within 0.008 eV of this program's on average (1.0% of their mean size), and 0.04 eV at worst."], "search": "The learned potential PET-MAD relaxed 120 starts, and then 64 changes to the lowest. Some were set aside, as one of the slab's atoms left its site (30 starts); it bonded to a spectator (23 starts); a spectator rose out of contact with the slab (16 starts); it broke up (4 starts). Another learned potential relaxed the lowest again. DFT relaxed 5 of the proposed structures.", "reaction": "3 SiH4(g) → SiH3SiHSiH3* + 2.5 H2(g)", "its_energy_eV": {"covered": {"rev-vdW-DF2": 0.11, "r²SCAN+rVV10": 0.01, "optB88-vdW": 0.16, "RPBE": 1.78, "range": "1.77 eV, 344% of their mean size (0.15 eV without RPBE)", "signs": "too near zero to tell"}, "clean": {"rev-vdW-DF2": -2.1, "r²SCAN+rVV10": -2.21, "optB88-vdW": -1.83, "RPBE": -1.09}}, "rise_from_the_clean_face_eV": {"rev-vdW-DF2": 2.21, "r²SCAN+rVV10": 2.22, "optB88-vdW": 1.99, "RPBE": 2.87, "range": "0.88 eV, 38% of their mean size (0.23 eV without RPBE)", "signs": "agree"}, "in_rev-vdW-DF2": {"bonded": "Si to 2 Mo and 1 Si; H to 1 Mo", "bonded_on_the_clean_face": "Si to 2 Mo and 2 Si; H to 1 Mo (×2); Si to 2 Mo and 1 Si", "bonds_to_the_slab_Å": {"Si5–Si(s)": [2.57], "Si5–Mo(s)": [2.74, 2.8], "H6–Mo(s)": [1.94]}, "own_bonds_Å": {"Si1–H2": 1.48, "Si1–H3": 1.5, "Si1–H4": 1.49, "Si1–Si5": 2.39, "Si5–H6": 1.57, "Si5–Si7": 2.38, "Si7–H8": 1.49, "Si7–H9": 1.48, "Si7–H10": 1.49}, "bader_charge_e": 0.19, "bader_charges_e": {"Si1": 2.1, "Si5": 0.22, "Si7": 2.18}, "work_function_eV": {"the_layer_alone": 6.33, "with_it": 5.64}, "wavenumbers_cm-1": "67 86 95 126 142 170 174 210 256 379 398 481 493 510 550 766 809 836 902 909 916 922 1098 1718 2146 2156 2170 2179 2243 2247", "to_the_nearest_spectators_Å": ["H2–F(l) 2.31", "H9–F(l) 2.43", "H6–F(l) 2.43"], "structure_Å": "Si1 0.00 0.00 2.72; H2 1.37 -0.36 2.29; H3 -0.67 -1.17 3.37; H4 0.02 1.16 3.66; Si5 -1.58 0.61 1.04; H6 -1.98 -0.85 0.61; Si7 -3.14 1.50 2.60; H8 -2.41 2.66 3.17; H9 -4.49 1.89 2.12; H10 -3.22 0.40 3.62; Mo(s) -1.52 -0.86 -1.28; Mo(s) -2.34 1.91 -1.33; Si(s) 0.22 1.46 -0.60; F(l) 2.66 -0.95 0.48; F(l) -6.27 2.12 0.49; F(l) -3.23 -2.82 1.27"}, "notes_on_the_results": {"doubts": ["SiH3SiHSiH3*, with the layer, moves an atom of the slab by about 1.16 Å, so it doesn't simply lie on the face as that was cut."]}, "run_times": ["a search for a fragment's layers with the learned potential PET-MAD (104 atoms): 5,550 s on 16 vCPUs (AMD EPYC).", "anneals by molecular dynamics, and relaxations with a learned potential, and not DFT (92 atoms): 136 s on one shared H100.", "relaxations with a learned potential, and not DFT, 2 runs (92 to 102 atoms): 2 s each on one shared H100.", "rev-vdW-DF2 relaxation of a slab in our DFT code, 10 runs (92 to 102 atoms): 81 to 462 s each on 16 vCPUs (AMD EPYC, Intel Xeon).", "rev-vdW-DF2 single point on a slab in our DFT code, with a search for lower electronic states, 6 runs (92 to 102 atoms): 31 to 447 s each on 16 vCPUs (AMD EPYC, Intel Xeon).", "a search for a fragment's poses with the learned potential PET-MAD (82 atoms): 617 s on 16 vCPUs (AMD EPYC).", "a search for a fragment's poses among spectators with the learned potential PET-MAD (102 atoms): 989 s on 16 vCPUs (Intel Xeon).", "r²SCAN+rVV10 single point on a slab in our DFT code, with a search for lower electronic states, 3 runs (92 to 102 atoms): 194 to 329 s each on 16 vCPUs (AMD EPYC, Intel Xeon).", "optB88-vdW single point on a slab in our DFT code, with a search for lower electronic states, 3 runs (92 to 102 atoms): 59 to 208 s each on 16 vCPUs (AMD EPYC, Intel Xeon).", "RPBE single point on a slab in our DFT code, with a search for lower electronic states, 3 runs (92 to 102 atoms): 44 to 86 s each on 16 vCPUs (AMD EPYC, Intel Xeon).", "rev-vdW-DF2 force constants of an adsorbate by finite differences in our DFT code, 2 runs (102 atoms): 486 to 637 s each on 16 vCPUs (AMD EPYC, Intel Xeon)."]}